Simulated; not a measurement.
{"property": "capture of carriers at a defect's level", "host": "crystalline InGaZnO₄, with Ga and Zn ordered in rows", "formula": "InGaZnO4", "space_group": "P2/m", "defect": "W on a site of In next to a vacancy of In", "symbol": "W_In–v_In", "level": "(+1/0)", "lies_on": "site 1 of In's 2 kinds (6 O at a mean 2.19 Å in the crystal) and site 2 of In's 2 kinds (6 O at a mean 2.19 Å in the crystal)", "series": ["Capture at the levels of W_In–v_In in crystalline InGaZnO₄, with Ga and Zn ordered in rows", "Capture at the (+1/0) level of W_In in crystalline InGaZnO₄, with Ga and Zn ordered in rows, alone and with a neighbouring defect", "Capture at the (+1/0) level of v_In in crystalline InGaZnO₄, with Ga and Zn ordered in rows, alone and with a neighbouring defect"], "method": "Every value is calculated by DFT, and not measured, in our plane-wave PAW DFT code. Each is under its method's name: the screened hybrid HSE06; DD-r²SCAN, which is r²SCAN with a share of 1/ε∞ = 0.247 of unscreened exact exchange; the middle-range hybrid HISS; or plain r²SCAN, whose gap is too narrow. The cell has 168 sites, on r²SCAN's lattice, with one mean-value k-point and smooth cutoffs centred on 510 eV (HSE06 and HISS) and 540 eV (DD-r²SCAN and r²SCAN). Each charge's start came from a search of many sites, shapes and spins in r²SCAN and HSE06, on an earlier build. HSE06 relaxed those starts. To find two states that a downhill path joins, one charge's structure is then given the other charge and relaxed. Each method relaxed both states at those spins, and followed each along the line through the minima, with closed shells kept unpolarised. Lower electronic states were searched for at both minima's structures, and not at the other points. The points take a looser SCF tolerance than the default, which moved a test's energy by under 0.2 meV. Where the carrier leaves its orbital on the defect, the difference of the two curves is extended as a straight line. Levels have Kumagai and Oba's correction (Phys. Rev. B 89, 195205), and count from that method's own band edges. The ions beyond the cell are added, as a second vibration that a point charge displaces, to the relaxation energies, Huang–Rhys factors, light, barriers and cross-sections. Cross-sections follow Alkauskas, Yan and Van de Walle (Phys. Rev. B 90, 075202), on each method's anharmonic curves. All take HSE06's electron–phonon coupling with the bands within 26 meV of the edge, uncorrected for the cell's charge, and a point charge's Sommerfeld factor at HSE06's harmonic mean mass. That analysis is by our own code. There is no spin–orbit coupling, dispersion term, vibrational entropy or narrowing of the gap by vibrations.", "lab_check": {"result": "This kind missed most of the marks that were set before it was compared with measurements. Only its levels passed. The figures are HSE06's, mostly for Si, Ge and GaN, and no gate oxide or silicon nitride was checked.", "levels": "Passed in HSE06 and DD-r²SCAN, and missed in the other two. 55 of 57 were found, and missed by 0.13 eV on average (10% of the gap), and by up to 0.67. DD-r²SCAN's missed by 0.13, HISS's by 0.18 and r²SCAN's by 0.28. Differences within a host missed by 0.14 eV, which is 90% of their mean size, though those over 0.2 eV had the right sign in 93% of pairs. The only three in oxides (Ga₂O₃ and ZnO) were all about 0.4 eV too shallow (34 to 71% of their depth). HSE06's gaps of GaN and AlN are 8% too narrow, and the other hybrids' 5 to 16% too wide. Oxides' gaps may be further off.", "relaxation_energies": "Missed. 20 were too large by 0.17 eV on average (53% of the measured mean), as an offset and not a factor, and the other hybrids' were larger still. In GaN about 0.07 eV of that comes from how the measured ones are defined. Changes within a host were good to 28%, and those over 0.1 eV had the right sign in 96% of pairs. Ten phonon energies were 37% too low, largely as they leave out the ions beyond the cell.", "light": "Missed. All 16 energies were too low, by 0.45 eV on average (17%; DD-r²SCAN's missed by 12% and HISS's by 11%) and by up to 1.3 in ZnO, though changes over 0.2 eV within a host all had the right sign. Ten widths in GaN were within 11% on average, but their order was unreliable.", "cross_sections": "Missed badly. 30 of 44 got a value. The 16 that release under three times their relaxation energy were off by a median factor of 10, and by up to 10⁵. The other 14 were off by a median factor of about 6,000, and by up to 10¹⁰ or more, nearly all too low, as were all 7 at attractive centres.", "barriers": "Missed. The cross-sections' own had a value for only 11, which missed by 0.02 eV on average, or as much as their size. Of the 16 classical barriers on the curves, 8 were under 0.1 eV, and the rest were 0.12 to 2.3 eV. So a high barrier or a small cross-section here doesn't show that the real capture is slow."}, "known_error": "A random sample, of 69 levels of 25 defects, was repeated in HSE06 in a cell about twice as large, at one k-point. In gaps over 2 eV the levels moved by 0.3% of the gap on average, the relaxation energies by 1.5% of their mean and the barriers by 5% of theirs. In narrower gaps those were 1.3%, 7% and 27%, the last mostly in a few cases. Cross-sections typically moved under twofold, but at worst by over 10⁵ (in Ge). By the later, fuller set of those repeats, about one in nine distances between the minima, and one in seven Huang–Rhys factors, moved by 10% or more. Searching 26 crossings in all coordinates changed their barriers by about 20% of their mean, and lowered 5 by over 0.1 eV. In a small cell, VASP's HSE06 repeated 172 sums of the two relaxation energies to 0.3% of their mean in the wider gaps, and to 0.5% in the narrower. In one more it ended in another electronic state, and was 55% higher. A barrier that rests on an extended curve is rough. Searching 61 defects again, with three times the random moves, found a lower state at 7 of their 183 stable charges (4%).", "definitions": "Q is the mass-weighted distance along the straight line from the higher charge's minimum (x = 0) to the lower's (x = 1). A charge's relaxation energy is its energy at the other's structure above its own minimum. Its phonon energy is from the cell's curvature along Q about that minimum, and its Huang–Rhys factor counts the phonons in its relaxation. A barrier on the curves is the least classical energy at which the two states meet, with the carrier at its band's edge. Tunnelling or a crossing off the line can make a real activation energy far lower, and a repulsive centre's field adds to it. Marcus's is (released − λ)²/4λ, for the mean relaxation energy λ, where the two are within twofold. A capture is inverted if it releases more than the final charge's relaxation energy. Light's energies are vertical ones, between the level and that band's edge. They're given where they lie in the gap and both charges keep the carrier on the defect, and don't show that it glows. A width is at half height, for a Gaussian. It takes one vibration along the line for all those in the cell, and so is narrower than they would give wherever soft and stiff ones both take part. A cross-section is for direct capture by many phonons alone, into one final structure, and is the coefficient over √(3kT/m), with the density-of-states mass. It leaves out capture through excited or hydrogen-like states, other vibrations, Auger capture and light, so a real one can be far larger. The carrier is taken to be in its band, though many oxides trap holes by themselves. A host's atom between the sites, with an empty site beside it, has sometimes just swung aside by about 1 Å, with its bonds whole. A small v is a vacancy.", "band_gap_eV": {"HSE06": 3.02, "DD-r²SCAN": 4.08, "HISS": 4.04, "r²SCAN": 1.79}, "level_above_valence_band_eV": {"HSE06": 0.86, "DD-r²SCAN": 1.54, "HISS": 1.45, "r²SCAN": 0.07}, "distance_between_the_minima_u½Å": {"HSE06": 3.0, "DD-r²SCAN": 3.1, "HISS": 3.18, "r²SCAN": 1.71}, "longest_move_of_an_atom_Å": {"HSE06": 0.19, "DD-r²SCAN": 0.19, "HISS": 0.21, "r²SCAN": 0.1}, "part_of_each_relaxation_energy_from_ions_beyond_the_cell_eV": 0.26, "states": [{"charge": 1, "net_spin_μB": 1, "structure_in_HSE06": "One W lies on a 6-fold site of In, with 6 O at 1.80 to 2.17 Å. A 6-fold site of In is empty, 3.20 Å from the W.", "relaxation_is_a_rough_one_from_an_extended_curve_in": "HSE06 and r²SCAN", "relaxation_energy_eV": {"HSE06": 1.04, "DD-r²SCAN": 1.18, "HISS": 1.28, "r²SCAN": 0.49}, "phonon_energy_meV": {"HSE06": 27, "DD-r²SCAN": 27, "HISS": 28, "r²SCAN": 25}, "Huang_Rhys_factor": {"HSE06": 33.0, "DD-r²SCAN": 37.0, "HISS": 40.0, "r²SCAN": 13.0}}, {"charge": 0, "net_spin_μB": 0, "structure_in_HSE06": "One W lies on a 6-fold site of In, with 6 O at 1.80 to 2.18 Å. A 6-fold site of In is empty, 3.21 Å from the W.", "relaxation_energy_eV": {"HSE06": 1.22, "DD-r²SCAN": 1.3, "HISS": 1.38, "r²SCAN": 0.65}, "phonon_energy_meV": {"HSE06": 32, "DD-r²SCAN": 32, "HISS": 33, "r²SCAN": 34}, "Huang_Rhys_factor": {"HSE06": 34.0, "DD-r²SCAN": 36.0, "HISS": 38.0, "r²SCAN": 15.0}}], "electron_capture": {"reaction": "W_In–v_In(+1) + e⁻ → W_In–v_In(0)", "centre": "attractive", "energy_released_eV": {"HSE06": 2.16, "DD-r²SCAN": 2.54, "HISS": 2.59, "r²SCAN": 1.72}, "Marcus's_barrier_eV": {"HSE06": 0.23, "DD-r²SCAN": 0.34, "HISS": 0.3, "r²SCAN": 0.58}, "emitted_light_eV": {"HSE06": 0.94, "DD-r²SCAN": 1.24, "HISS": 1.21, "r²SCAN": 1.07}, "its_width_at_0_K_eV": {"HSE06": 0.51, "DD-r²SCAN": 0.52, "HISS": 0.53, "r²SCAN": 0.44}, "absorbed_light_that_frees_the_carrier_eV": {"DD-r²SCAN": 3.72, "HISS": 3.87}, "doubts_on_the_cross_section": "An attractive centre often captures much faster through its hydrogen-like states.", "direct_multiphonon_cross_section_at_300_K_cm²": {"HSE06": 4.7e-17, "DD-r²SCAN": 2.7e-18, "HISS": 4.7e-18, "r²SCAN": 2.5e-18}, "its_range_among_the_hybrids_in_decades": 1.2, "in_HSE06": {"coupling_eV_per_u½Å": 0.03, "coupling_taken_at": "W_In–v_In(+1)", "Sommerfeld_factor_at_300_K": 6.9, "coefficient_at_300_K_cm³_per_s": 1.1e-09, "cross_section_cm²": {"150 K": 1.3e-17, "450 K": 1.1e-16}, "its_activation_energy_near_300_K_eV": 0.06}}, "hole_capture": {"reaction": "W_In–v_In(0) + h⁺ → W_In–v_In(+1)", "centre": "neutral", "energy_released_eV": {"HSE06": 0.86, "DD-r²SCAN": 1.54, "HISS": 1.45, "r²SCAN": 0.07}, "barrier_rests_on_an_extended_curve_in": "HSE06, DD-r²SCAN, HISS and r²SCAN", "barrier_on_the_curves_eV": {"HSE06": 0.01, "DD-r²SCAN": 0.03, "HISS": 0.01}, "Marcus's_barrier_eV": {"HSE06": 0.02, "DD-r²SCAN": 0.02, "HISS": 0.0, "r²SCAN": 0.11}, "emitted_light_eV": {"DD-r²SCAN": 0.36, "HISS": 0.18}, "absorbed_light_that_frees_the_carrier_eV": {"HSE06": 2.08, "DD-r²SCAN": 2.84, "HISS": 2.83, "r²SCAN": 0.72}, "direct_multiphonon_cross_section_at_300_K_cm²": {"HSE06": 7.4e-15, "DD-r²SCAN": 4.8e-15, "HISS": 9.5e-15, "r²SCAN": 1e-16}, "its_range_among_the_hybrids_in_decades": 0.3, "in_HSE06": {"coupling_eV_per_u½Å": 0.018, "coupling_taken_at": "W_In–v_In(+1)", "Sommerfeld_factor_at_300_K": 1.0, "coefficient_at_300_K_cm³_per_s": 6e-08, "cross_section_cm²": {"150 K": 1.1e-14, "450 K": 5.5e-15}, "its_activation_energy_near_300_K_eV": -0.02}}, "agreement_between_methods": {"the_level_lies": {"in the gap's lower half": "HSE06, DD-r²SCAN, HISS and r²SCAN"}, "the_lower_barrier_on_the_curves_is": {"the hole's": "HSE06, DD-r²SCAN, HISS and r²SCAN"}, "the_electron's_capture_is": {"inverted": "HSE06, DD-r²SCAN, HISS and r²SCAN"}, "the_hole's_capture_is": {"not inverted": "HSE06 and r²SCAN", "inverted": "DD-r²SCAN and HISS"}, "range_of_λ_among_the_hybrids_as_percent_of_its_mean": 16}, "atoms_in_HSE06": {"orbital_that_takes_the_carrier": "By Löwdin's projections at x = 0.5 and one k-point, which can make like atoms differ, it has 81% on O9 (mostly p), and 2% on the half of the atoms that is furthest from the defect.", "bonds_and_near_distances_that_change_most_Å_from_+1_to_0": ["Zn1–O14 2.195 → 2.387", "In2–O9 2.235 → 2.060", "In1–O9 2.218 → 2.048", "Zn1–O9 2.023 → 1.886", "O10–O7 3.599 → 3.690", "O11–Ga1 2.153 → 2.081", "In2–O13 2.279 → 2.346", "O8–O7 4.727 → 4.790", "O8–O9 3.643 → 3.704"], "shortest_distances_between_a_vacancy's_neighbours_Å": ["O–O 2.79 → 2.79 (2.86 in the perfect crystal)", "O–O 3.09 → 3.12 (2.86 in the perfect crystal)", "O–O 3.12 → 3.15 (2.86 in the perfect crystal)", "O–O 3.20 → 3.21 (2.86 in the perfect crystal)", "O–O 3.20 → 3.24 (2.95 in the perfect crystal)", "O–O 3.35 → 3.39 (2.95 in the perfect crystal)"], "columns": "atom | place at x = 0, in Å from the defect's middle | move to x = 1, in Å | moments at x = 0 and 1, in μB | Bader charges likewise", "nearest_atoms": ["W1 | -1.60 0.00 0.02 | -0.01 0.00 0.01 | 0.00 0.00 | 3.21 3.21", "O1 | -0.46 0.80 1.16 | 0.00 0.00 0.00 | 0.00 0.00 | -1.15 -1.14", "O2 | -0.46 -0.85 -1.08 | -0.01 0.00 0.00 | 0.00 0.00 | -1.14 -1.14", "O3 | -1.81 -1.65 0.99 | 0.00 0.00 0.00 | 0.00 0.00 | -1.27 -1.27", "O4 | -1.70 1.64 -1.02 | 0.00 0.00 0.00 | 0.00 0.00 | -1.28 -1.28", "O5 | -3.25 0.81 0.92 | 0.00 0.00 0.00 | 0.00 0.00 | -1.30 -1.30", "O6 | -3.24 -0.87 -1.11 | -0.01 0.00 0.00 | 0.00 0.00 | -1.33 -1.34", "O7 | 1.60 2.06 -1.16 | -0.01 0.05 -0.03 | 0.01 0.00 | -1.29 -1.29", "O8 | 1.53 -2.08 1.11 | -0.01 -0.01 0.00 | 0.00 0.00 | -1.29 -1.30", "O9 | 3.41 1.04 1.12 | 0.05 0.03 -0.04 | 0.88 0.00 | -0.73 -1.29", "O10 | 3.45 -1.02 -1.22 | 0.04 -0.03 -0.03 | 0.01 0.00 | -1.31 -1.32", "In1 | 3.23 2.89 -0.09 | 0.01 -0.09 0.09 | 0.01 0.00 | 1.99 1.98", "In2 | 4.92 -0.04 -0.12 | -0.09 0.05 0.09 | 0.01 0.00 | 1.99 1.98", "Zn1 | 3.21 0.95 3.13 | 0.04 0.02 -0.18 | 0.02 0.00 | 1.37 1.36", "O11 | 4.96 0.05 3.38 | 0.03 -0.01 0.04 | 0.01 0.00 | -1.33 -1.33", "O12 | 3.29 2.90 3.40 | 0.00 0.03 0.04 | 0.01 0.00 | -1.33 -1.33", "O13 | 6.57 0.95 1.10 | 0.06 0.02 0.03 | 0.01 0.00 | -1.33 -1.33", "O14 | 3.32 1.01 5.33 | 0.01 0.01 0.01 | 0.00 0.00 | -1.34 -1.34", "Ga1 | 4.96 0.04 5.53 | 0.00 0.01 -0.03 | 0.00 0.00 | 1.99 1.99"]}, "curves_in_HSE06": {"columns": "x | Q in u½Å | the cell's energy in eV above its own minimum, of W_In–v_In(+1) | of W_In–v_In(0). Brackets mark a point that the curve leaves out, as one charge's electrons are changing their state there or before it, and a dash one that wasn't obtained.", "points": ["-1.90 | -5.68 | 2.605 | (6.278)", "-1.38 | -4.14 | 1.396 | 4.563", "-0.89 | -2.67 | 0.592 | 3.067", "-0.42 | -1.26 | 0.135 | 1.838", "0.00 | 0.00 | 0.000 | 0.960", "0.25 | 0.75 | 0.049 | 0.558", "0.50 | 1.50 | 0.196 | 0.257", "0.75 | 2.25 | 0.437 | 0.066", "1.00 | 3.00 | (0.731) | 0.000", "1.37 | 4.09 | (1.084) | 0.156", "1.71 | 5.12 | – | 0.620", "2.05 | 6.13 | – | 1.423", "2.38 | 7.13 | – | 2.627"]}, "host_crystal": {"primitive_cell_Å": ["6.6346 0.0248 0.0275", "-1.6479 2.8543 0.0000", "1.6985 0.9806 8.6074"], "supercell_matrix": [[-2, -3, 1], [0, 3, -1], [-1, -3, -1]], "nearest_image_Å": 13.2, "means_over_directions_in_r²SCAN": {"optical_permittivity": 4.05, "static_permittivity": 11.9, "mean_longitudinal_optical_phonon_meV": 70}, "masses_of_one_band_and_valley_in_HSE06": {"electron": {"density_of_states": 0.25, "harmonic_mean": 0.25}, "hole": {"density_of_states": 2.1, "harmonic_mean": 1.7}}}, "run_times": ["HSE06 relaxation and search for lower electronic states in our DFT code, 3 runs (167 atoms): 26 to 33 s each on one H100.", "HSE06 in our DFT code: both charges' relaxations, the points of both curves, and the searches for lower electronic states (167 atoms): 240 s on one H100.", "HSE06 relaxation of the perfect supercell, and band edges in the primitive cell, in our DFT code (168 atoms): 20 s on one H200.", "HSE06 electron–phonon couplings with the band edges in our DFT code (167 atoms): 194 s on one H100.", "DD-r²SCAN in our DFT code: both charges' relaxations, the points of both curves, and the searches for lower electronic states (167 atoms): 286 s on one H100.", "DD-r²SCAN relaxation of the perfect supercell, and band edges in the primitive cell, in our DFT code (168 atoms): 27 s on one H200.", "HISS in our DFT code: both charges' relaxations, the points of both curves, and the searches for lower electronic states (167 atoms): 300 s on one H100.", "HISS relaxation of the perfect supercell, and band edges in the primitive cell, in our DFT code (168 atoms): 41 s on one H200.", "r²SCAN in our DFT code: both charges' relaxations, the points of both curves, and the searches for lower electronic states (167 atoms): 1,087 s on 32 vCPUs (AMD EPYC 9755).", "r²SCAN relaxation of the perfect supercell, and band edges in the primitive cell, in our DFT code (168 atoms): 18 s on 32 vCPUs (AMD EPYC)."]}